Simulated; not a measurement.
{"formula": "Co3IrPt4", "space_group": "Pmma", "property": "band gap", "method": {"name": "HSE06, without phonons or spin–orbit coupling", "program": "dft", "known_error": "In our tests HSE06 closed several narrow gaps, of up to 0.3 eV, and an optical one of 0.75 eV. A zero can also be false where the real crystal has a lower symmetry."}, "notes": ["The remaining notes are on the crystal's structure and ground state.", "r²SCAN puts the magnetic metals Cr, Fe and Co too low in energy beside many of their compounds, so one that has been made can seem unstable, most of all where that element is among its competing phases.", "r²SCAN can give a metal moments that are too large, or that the real one lacks, and can choose the wrong order."], "values": {"band_gap_eV": 0.0}, "structure": {"cell": {"a": 8.809, "b": 5.357, "c": 4.695}, "sites": [["Co", "2a", 0, 0, 0], ["Co", "2e", 0.25, 0, 0.3282], ["Co", "2f", 0.25, 0.5, 0.3206], ["Ir", "2b", 0, 0.5, 0], ["Pt", "4h", 0, 0.2472, 0.5], ["Pt", "4k", 0.25, 0.2502, 0.8348]], "relaxed_in": "r²SCAN", "starting_structure": "a calculated one from the Alexandria database"}, "ground_state": {"method": "r²SCAN", "program": "dft", "energy_above_hull_meV_per_atom": 57, "band_gap_eV": 0.0, "band_gap_with_spin_orbit_eV": 0.0, "magnetic_order": "ferromagnetic"}, "notes_on_the_results": {"notes": ["Neither spin has a gap at the Fermi level in HSE06."]}, "run_times": {"this_property": ["HSE06 single point with band energies (16 atoms, 90 k-points, bands at 14 k-points, spin-polarised): 5.8 min on 16 vCPUs (Intel Xeon).", "HSE06 single point (16 atoms, 90 k-points, spin-polarised): 6.5 min on 16 vCPUs (Intel Xeon).", "Together these used 3.3 vCPU-hours."]}}